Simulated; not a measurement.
{"material": "amorphous SiO₂/largely crystalline HfO₂ with an oxide layer of 75% Sr and 25% Ho", "family": "dipole layers between amorphous silica and largely crystalline hafnia", "design": {"dopant": "Sr", "codopant": "Ho", "share": 25}, "added_cations_1e14_per_cm2": {"Ho": 1.81, "Sr": 5.44}, "method": "Learned potentials made this structure. NEP89 quenched the two films, and PET-MAD relaxed them, and then, with every mass set to 25 u, melted the middle of the stack at 5000 K, held it at 3200 K for 4.5 ps, cooled it to 1400 K in 9 ps and then to 100 K, and relaxed it. r²SCAN in our DFT code at 500 eV (PAW, Γ point, dipole correction) then relaxed it for up to 12 steps, towards 0.12 eV/Å. Atoms tagged 0 stayed where the potentials put them, and those tagged 2 moved as one body. The undoped stacks' and crystalline oxides' values were calculated beforehand in our DFT code, with the same PAW files. A threshold shift is the vacuum step of a blank, which is the same stack with a layer of HfO₂, less this stack's. The learned potential is poor for open 4f shells, so it melted Y in place of Ho, and only the DFT relaxation tells the two apart. There Ho is trivalent, with its 4f electrons held in the core, so their levels are left out of the gap.", "check_against_measurements": "This method missed its check: for six elements, differences between mean shifts were 0.32 V off, where 0.25 was allowed and predicting no change gives 0.44. That supports a large change's direction, and not its size. The other quantities are unchecked. No measured shift was compared for Ho. Measured with Sr alone, in other stacks: the most negative of five caps of unknown dose (Kirsch et al., Applied Physics Letters, 2008), whose shifts were 0.25 to 0.6 V in size (Sivasubramani et al., VLSI Symposium 2007).", "limits": "There is no silicon channel, gate metal or fixed charge, and the layer was put at the interface by hand. The potentials have no explicit long-range electrostatics. PET-MAD's energies favour large dipoles more than r²SCAN's do, so it probably exaggerates differences between layers. The slab's free faces can set its gap. The melt's height is fixed by an assumed volume for each oxide, which the added thickness mostly repeats.", "note": "This is one small glass. Its step scatters from glass to glass by 0.6 to 1.2 V, depending on the layer, so only the mean of many is a prediction. A state's shares are as our DFT code divides it among the atoms, and another division would give other shares.", "caution": "Some of these results are doubtful; see the notes after them.", "zero_of_the_shifts": "The blank only adds HfO₂ to HfO₂, which should shift nothing, yet its vacuum step lies 0.26 ± 0.05 V from that of the stack with no layer, for an unknown cause. So the zero of these shifts is unsure by about that much, and those from the blank were mostly more negative than the measured ones.", "threshold_shift_of_all_cells_V": {"mean": -0.954, "standard_error": 0.081, "cells": 128, "mean_from_the_stack_with_no_layer": -0.689}, "r2SCAN": {"vacuum_step_hafnia_less_silica_eV": -1.614, "slab_gap_eV": 3.295, "highest_filled_state_shares": {"O": 0.93, "Si": 0.0, "Hf": 0.05, "Ho": 0.0, "Sr": 0.02}, "lowest_empty_state_shares": {"O": 0.46, "Si": 0.0, "Hf": 0.53, "Ho": 0.0, "Sr": 0.0}, "threshold_shift_V": 0.866, "largest_force_left_eV_per_angstrom": 0.082, "dopants": {"Ho": {"effective_coordination_number": 5.78, "oxygen_bond_angstrom": 2.25, "share_of_its_oxygens_on_Si": 0.31, "share_of_its_oxygens_on_Hf": 0.77}, "Sr": {"effective_coordination_number": 5.37, "oxygen_bond_angstrom": 2.561, "share_of_its_oxygens_on_Si": 0.45, "share_of_its_oxygens_on_Hf": 0.61}}, "Si_O_Si_bridges": 44, "oxygens_on_one_Si": 9, "O_O_bonds": 0}, "structure_from_the_learned_potentials": {"cell_angstrom": [10.5, 10.5, 29.0], "elements": "O Si Si O Si Si O O O O O O O O Si Si O Si O O Si O Si O O O O O O O O O Si Si Si Si O Si O O O O O O O O O Si Si Si O O Si O Si Si Si O O Si O Si O O O O O O O O Si O O O O Hf O Hf Hf O O Hf O O Hf O O O O O O O O O Hf O O O O Hf Hf O Hf Hf Hf O O Hf O Hf O O Hf Hf Hf O Hf O Hf Hf O Hf O O O O O O O O O O O O Hf O O Hf O O Hf Hf O O Ho Sr O Sr Sr O O O Sr O O O Sr Ho O O Sr", "tags": "00111101010010011110101010000111100000111001111110000100010111100000100121211221211121122222111212121221122221222221121211111112212111122221121211111111111111111", "positions_angstrom": [[3.792, 8.636, 7.608], [7.759, 6.128, 5.875], [9.018, 1.884, 9.442], [4.846, 9.583, 12.095], [0.359, 8.299, 8.895], [0.004, 1.976, 12.106], [2.529, 9.743, 5.679], [2.92, 7.997, 11.608], [0.84, 8.974, 7.482], [9.527, 7.493, 8.56], [9.82, 1.981, 8.011], [0.315, 0.647, 5.991], [1.591, 2.121, 12.32], [5.934, 2.507, 5.585], [5.158, 8.145, 8.349], [5.458, 0.576, 11.911], [10.131, 2.472, 10.578], [3.227, 1.044, 9.001], [4.182, 1.471, 12.397], [5.305, 6.587, 7.967], [6.714, 0.855, 14.572], [7.894, 6.068, 7.486], [1.456, 7.252, 11.429], [7.062, 10.428, 5.539], [5.982, 0.693, 10.395], [6.581, 5.103, 5.427], [7.075, 1.338, 7.737], [5.059, 8.904, 5.302], [7.426, 7.683, 5.466], [4.947, 8.284, 9.913], [0.413, 7.922, 12.448], [8.681, 0.368, 9.903], [3.987, 3.521, 10.365], [0.003, 4.905, 6.014], [1.467, 10.311, 6.764], [2.9, 5.617, 5.808], [6.392, 8.9, 7.607], [5.436, 4.038, 5.892], [1.304, 7.234, 9.739], [1.524, 5.698, 11.823], [7.64, 2.647, 9.591], [0.161, 3.307, 5.861], [8.515, 2.015, 5.688], [3.792, 5.013, 9.711], [10.107, 0.383, 12.135], [9.699, 2.742, 13.285], [2.835, 2.49, 9.773], [9.401, 9.884, 10.945], [6.172, 1.809, 9.141], [7.073, 1.446, 6.118], [10.377, 5.223, 7.613], [4.625, 1.343, 8.316], [3.629, 8.592, 5.972], [9.186, 5.274, 9.928], [6.535, 8.962, 5.968], [9.963, 1.967, 6.391], [4.356, 5.309, 8.232], [3.581, 3.826, 11.895], [9.2, 5.596, 5.293], [3.074, 2.552, 12.861], [3.178, 10.28, 10.067], [3.91, 9.059, 10.893], [0.168, 9.419, 10.039], [1.372, 5.433, 5.34], [4.016, 4.548, 5.221], [2.956, 5.472, 7.434], [5.168, 4.098, 7.508], [2.117, 0.875, 7.838], [7.567, 0.365, 19.354], [3.246, 7.139, 5.4], [9.157, 5.873, 8.466], [8.564, 8.859, 11.828], [4.353, 7.463, 23.779], [2.82, 0.52, 16.166], [0.856, 10.278, 23.734], [5.568, 0.044, 19.578], [5.363, 9.626, 17.805], [0.855, 3.658, 22.244], [4.356, 8.909, 22.257], [8.005, 5.182, 19.671], [6.107, 5.073, 21.762], [2.606, 4.857, 19.582], [1.052, 6.214, 19.79], [4.406, 4.113, 20.143], [4.354, 3.657, 22.246], [9.736, 6.672, 17.859], [5.432, 3.086, 9.988], [6.107, 10.322, 21.772], [0.854, 5.023, 23.719], [7.853, 10.277, 23.733], [7.857, 5.024, 23.719], [2.605, 5.071, 21.763], [4.414, 9.024, 20.233], [7.145, 5.548, 14.21], [2.186, 1.222, 20.017], [7.852, 2.219, 23.775], [4.133, 1.427, 19.655], [7.852, 7.464, 23.778], [0.263, 1.141, 19.015], [6.104, 6.319, 23.349], [6.684, 4.822, 15.917], [4.353, 2.217, 23.777], [0.855, 8.911, 22.259], [8.984, 2.403, 15.13], [3.296, 6.232, 16.72], [2.606, 2.543, 21.962], [9.605, 7.796, 21.967], [7.855, 8.91, 22.258], [9.604, 10.323, 21.777], [6.022, 5.117, 19.059], [6.104, 7.796, 21.966], [2.604, 10.324, 21.775], [9.604, 6.318, 23.349], [9.603, 1.076, 23.358], [2.604, 6.319, 23.349], [9.897, 9.426, 17.674], [9.46, 6.607, 19.826], [0.855, 2.219, 23.774], [9.442, 10.134, 19.511], [6.104, 1.072, 23.356], [1.596, 6.18, 15.588], [0.979, 0.18, 17.011], [4.143, 7.702, 15.551], [3.914, 6.333, 18.746], [2.207, 8.051, 17.31], [10.488, 1.812, 16.296], [0.623, 8.993, 20.238], [9.604, 2.544, 21.964], [4.359, 10.275, 23.731], [2.382, 4.399, 17.648], [4.356, 5.023, 23.719], [4.582, 5.003, 15.745], [9.244, 7.645, 15.102], [2.343, 10.34, 18.614], [4.123, 9.526, 16.265], [9.606, 5.071, 21.762], [6.103, 2.544, 21.963], [7.853, 3.658, 22.244], [2.605, 7.797, 21.967], [1.351, 3.253, 20.057], [0.328, 7.538, 16.35], [2.605, 1.074, 23.357], [8.338, 8.321, 19.914], [0.855, 7.464, 23.778], [2.508, 8.208, 19.42], [1.055, 4.49, 9.782], [6.81, 2.4, 15.123], [8.799, 6.238, 12.549], [7.608, 8.346, 17.067], [0.726, 9.405, 15.444], [6.573, 6.225, 17.398], [5.556, 10.462, 15.219], [3.971, 2.74, 16.496], [3.07, 3.144, 14.307], [6.653, 0.838, 12.954], [8.646, 3.989, 16.207], [3.309, 5.674, 13.59], [9.769, 9.288, 13.82], [8.268, 0.367, 14.908], [5.998, 3.706, 17.8], [10.338, 3.713, 17.976]]}, "structure_after_r2SCAN": {"cell_angstrom": [10.5, 10.5, 29.0], "elements": "O Si Si O Si Si O O O O O O O O Si Si O Si O O Si O Si O O O O O O O O O Si Si Si Si O Si O O O O O O O O O Si Si Si O O Si O Si Si Si O O Si O Si O O O O O O O O Si O O O O Hf O Hf Hf O O Hf O O Hf O O O O O O O O O Hf O O O O Hf Hf O Hf Hf Hf O O Hf O Hf O O Hf Hf Hf O Hf O Hf Hf O Hf O O O O O O O O O O O O Hf O O Hf O O Hf Hf O O Ho Sr O Sr Sr O O O Sr O O O Sr Ho O O Sr", "tags": "00111101010010011110101010000111100000111001111110000100010111100000100121211221211121122222111212121221122221222221121211111112212111122221121211111111111111111", "positions_angstrom": [[3.792, 8.636, 7.608], [7.759, 6.128, 5.875], [9.076, 1.888, 9.462], [4.965, 9.607, 12.104], [0.388, 8.306, 8.896], [0.24, 1.924, 12.019], [2.529, 9.743, 5.679], [3.041, 7.999, 11.59], [0.84, 8.974, 7.482], [9.551, 7.48, 8.605], [9.82, 1.981, 8.011], [0.315, 0.647, 5.991], [1.833, 1.895, 12.261], [5.934, 2.507, 5.585], [5.158, 8.145, 8.349], [5.652, 0.57, 11.924], [10.29, 2.435, 10.519], [3.236, 1.039, 8.994], [4.462, 1.519, 12.496], [5.305, 6.587, 7.967], [7.098, 1.015, 14.468], [7.894, 6.068, 7.486], [1.588, 7.255, 11.373], [7.062, 10.428, 5.539], [6.056, 0.683, 10.372], [6.581, 5.103, 5.427], [7.075, 1.338, 7.737], [5.059, 8.904, 5.302], [7.426, 7.683, 5.466], [5.016, 8.316, 9.913], [0.527, 7.915, 12.367], [8.726, 0.382, 9.935], [4.019, 3.499, 10.313], [0.003, 4.905, 6.014], [1.467, 10.311, 6.764], [2.9, 5.617, 5.808], [6.392, 8.9, 7.607], [5.436, 4.038, 5.892], [1.393, 7.265, 9.692], [1.642, 5.693, 11.726], [7.696, 2.651, 9.596], [0.161, 3.307, 5.861], [8.515, 2.015, 5.688], [3.82, 5.014, 9.715], [10.219, 0.378, 12.12], [10.06, 2.838, 13.155], [2.847, 2.505, 9.722], [9.467, 9.898, 10.959], [6.211, 1.804, 9.136], [7.073, 1.446, 6.118], [10.377, 5.223, 7.613], [4.625, 1.343, 8.316], [3.629, 8.592, 5.972], [9.212, 5.239, 9.908], [6.535, 8.962, 5.968], [9.963, 1.967, 6.391], [4.356, 5.309, 8.232], [3.632, 3.758, 11.842], [9.2, 5.596, 5.293], [3.233, 2.494, 12.857], [3.227, 10.307, 10.098], [4.006, 9.106, 10.91], [0.21, 9.439, 10.017], [1.372, 5.433, 5.34], [4.016, 4.548, 5.221], [2.956, 5.472, 7.434], [5.168, 4.098, 7.508], [2.117, 0.875, 7.838], [8.447, 0.416, 19.231], [3.246, 7.139, 5.4], [9.157, 5.873, 8.466], [8.665, 8.858, 11.845], [5.237, 7.525, 23.569], [3.296, 0.608, 15.812], [1.739, 10.339, 23.524], [6.425, 0.172, 19.429], [6.214, 9.828, 17.666], [1.739, 3.719, 22.034], [5.239, 8.971, 22.047], [8.898, 4.928, 19.528], [6.991, 5.134, 21.552], [3.384, 4.921, 19.371], [1.858, 6.326, 19.708], [5.22, 4.202, 19.921], [5.238, 3.718, 22.036], [10.525, 6.521, 17.747], [5.472, 3.084, 9.96], [6.991, 10.384, 21.562], [1.738, 5.084, 23.509], [8.736, 10.338, 23.523], [8.741, 5.086, 23.509], [3.489, 5.133, 21.553], [5.27, 9.112, 20.025], [7.677, 5.603, 14.045], [3.024, 1.174, 19.762], [8.736, 2.281, 23.565], [4.957, 1.512, 19.536], [8.736, 7.525, 23.567], [1.123, 1.118, 18.698], [6.988, 6.381, 23.139], [7.266, 4.808, 15.698], [5.236, 2.279, 23.567], [1.739, 8.972, 22.049], [9.464, 2.438, 14.998], [3.991, 6.365, 16.53], [3.489, 2.604, 21.752], [10.489, 7.858, 21.757], [8.738, 8.972, 22.048], [10.487, 10.384, 21.567], [6.919, 4.899, 18.886], [6.988, 7.858, 21.756], [3.488, 10.385, 21.564], [10.488, 6.379, 23.139], [10.487, 1.137, 23.148], [3.488, 6.38, 23.139], [10.64, 9.34, 17.529], [10.284, 6.513, 19.692], [1.738, 2.281, 23.563], [10.292, 10.148, 19.32], [6.988, 1.133, 23.146], [2.257, 6.33, 15.415], [1.587, 0.223, 16.703], [5.004, 7.926, 15.71], [4.508, 6.464, 18.536], [2.814, 8.196, 17.136], [10.991, 1.787, 16.078], [1.607, 9.249, 20.038], [10.487, 2.606, 21.753], [5.242, 10.337, 23.521], [3.07, 4.469, 17.459], [5.239, 5.084, 23.509], [5.157, 5.07, 15.513], [9.682, 7.69, 15.212], [3.362, 10.41, 18.235], [4.654, 9.718, 16.4], [10.489, 5.133, 21.551], [6.986, 2.605, 21.752], [8.737, 3.72, 22.034], [3.489, 7.859, 21.757], [2.175, 3.259, 19.859], [0.917, 7.613, 16.235], [3.488, 1.135, 23.146], [9.23, 8.294, 19.737], [1.738, 7.525, 23.568], [3.355, 8.258, 19.229], [1.118, 4.506, 9.697], [7.301, 2.606, 14.858], [8.944, 6.28, 12.202], [8.17, 8.301, 17.091], [1.177, 9.439, 15.176], [7.236, 6.119, 17.326], [5.867, 10.899, 15.259], [4.551, 2.771, 16.202], [3.181, 3.2, 14.255], [6.935, 0.807, 12.866], [9.24, 4.035, 16.042], [3.463, 5.593, 13.432], [10.006, 9.239, 13.807], [8.62, 0.447, 14.808], [6.727, 3.556, 17.574], [11.06, 3.749, 17.72]]}, "notes_on_the_results": {"known_limit": "Where our DFT code holds a lanthanide's 4f shell in the core, it uses pslibrary's PAW files with an added f projector. That projector was set by agreement with VASP, so a repeat in VASP isn't wholly independent. "}, "run_times": ["melt and quench of 2 cells with the learned potential PET-MAD, 64 runs (161 atoms): 2,515 to 6,656 s each on 4 vCPUs (AMD EPYC, Intel Xeon).", "r²SCAN relaxation in our DFT code, 128 runs (161 atoms): 128 to 1,848 s each on 16 vCPUs (AMD EPYC, Intel Xeon).", "HSE06 single point in our DFT code, 4 runs (161 atoms): 502 to 836 s each on 16 vCPUs (AMD EPYC, Intel Xeon)."]}